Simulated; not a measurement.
{"fragment": "SiI", "formula": "SiI", "covered_by": "Si*, 24 in the cell, or 15.7 a nm²", "face": "TaSi₂(10-12)", "about": "Part of a network of reactions for the thermal atomic layer deposition of TaSi2 on itself. The slab was cut from the crystal at rev-vdW-DF2's lattice (a = 4.800, c = 6.586 Å), and is 7.6 Å thick, with its lowest 52% of atoms held and Si outermost. In rev-vdW-DF2 it had the lowest surface energy of 24 endings of 6 low-index faces that aren't polar, each in its smallest cell, at chemical potentials midway between those of the film's equilibria with its two neighbouring solids. In rev-vdW-DF2's tests of this slab with Cl, CO and an adatom, a finer k-mesh than the energies' moved an energy of adsorption by up to 0.009 eV (0.6%), a wider cell (where the site was the same) by 0.01 eV (0.7%), and more held layers by 0.06 eV (3.8%), where the percentages are of those energies' mean size.", "method": "Plane-wave PAW DFT in our DFT code. rev-vdW-DF2 made the structures and vibrations, from starts that learned potentials proposed, and r²SCAN+rVV10, optB88-vdW and RPBE are single points on those structures. optB88-vdW is close kin to rev-vdW-DF2, so their agreement shows little. RPBE has no dispersion, so it binds large fragments too weakly, to the slab and to each other. A star marks what is adsorbed. Energies are electronic, with no zero-point energy unless they say so. PET-MAD ran with D3 dispersion. The slab is Ta27Si60, with its lowest 45 atoms held, in a cell of 1.53 nm² by 25 Å, with a dipole correction. Its k-mesh is 2×2 shifted for structures and 3×3 shifted for energies, which are extrapolated from a Gaussian smearing of 0.2 eV. Each energy had a search for lower electronic states. rev-vdW-DF2's also tested for a magnet, and the other methods have spin only where it found one. In a bond or a structure the slab's atoms are marked (s) and the layer's (l), and z is from the slab's highest atom under the layer alone. Atoms count as bonded within 1.22 times the sum of their covalent radii plus 0.1 Å, and hollows of different stacking aren't told apart. Wavenumbers are with the slab held still, so by the reduced mass the stretch of a bond to one of its atoms is too low, by up to about half where that atom is much the lighter. The layer is held still too, so the stretch of a heavy atom's bond to one of its light atoms can be several times too low. The layer serves as the surface. Its atoms stay near their places in the lowest arrangement found in which all touch the slab, and none of the slab's moves by over about 1.8 Å. Each energy is taken against that layer alone. Whatever the equation names is added to the whole layer. Whether such a layer would form, or last at a process's temperature, isn't tested here.", "the_layer_alone_in_rev-vdW-DF2": {"copies_by_their_bonds": {"Si to 1 Si": 7, "Si to 1 Si and 1 Ta": 4, "Si to 2 Si and 1 Ta": 4, "Si to 3 Si and 1 Ta": 3, "no bond to the slab": 2, "Si to 1 Si and 2 Ta": 2, "Si to 3 Si and 2 Ta": 1, "Si to 2 Si and 2 Ta": 1}, "contacts_of_bonding_length_between_copies": {"Si–Si": 36}, "it_rebuilds_the_face": "It moves atoms of the slab by up to about 1.6 Å."}, "known_errors": ["Against 9 binding energies of H, O and small molecules on Ru, Rh and Ir, derived from measurements, the mean absolute error was 0.33 eV (29% of the mean size) in rev-vdW-DF2, 0.49 (43%) in r²SCAN+rVV10, 0.33 (29%) in optB88-vdW and 0.29 (25%) in RPBE. In rev-vdW-DF2, all of them were too strong. RPBE's error is mostly that of NH₃ and two alkanes, which it binds too weakly or not at all. In rev-vdW-DF2, 7 differences between them of over 0.2 eV (0.61 on average) were 25% off, and 100% had the right sign. So rev-vdW-DF2 missed our pass mark (0.2 eV and 25%, with differences under 50% off and 85% right in sign). Trends between faces are barely tested. No measured case had a halogen, a precursor or a large ligand, or was on Mo or a compound.", "That check is of clean faces. Among spectators only two values were checked, water's binding among O on Ru and CO's barrier to burning among O on Rh (with 0.44 of a layer, against the measured 0.5), and the mean absolute error was 0.18 eV (20% of the mean size) in rev-vdW-DF2, 0.33 (37%) in r²SCAN+rVV10, 0.18 (21%) in optB88-vdW and 0.27 (30%) in RPBE. These are too few for a pass.", "A lower arrangement may exist. A fragment that is no step's reactant has seldom had such a start.", "Of 161 random states and tops on covered faces, a search twice as long from another seed found one lower by over 0.1 eV for 29 (18%), by 1.12 eV at most, and only a higher one for 25. It found one for 1 of the 2 that had none.", "In 14 random cases with no spin in the narrower cells, VASP's r²SCAN+rVV10 gave the saddles' heights over their two ends within 0.008 eV of this program's on average (1.0% of their mean size), and 0.04 eV at worst."], "search": "The learned potential PET-MAD relaxed 40 starts, and then 16 changes to the lowest. Another learned potential relaxed the lowest again, with more starts. DFT relaxed 5 of the proposed structures.", "reaction": "SiH4(g) + HI(g) → SiI* + 2.5 H2(g)", "its_energy_eV": {"covered": {"rev-vdW-DF2": -1.37, "r²SCAN+rVV10": -1.4, "optB88-vdW": -1.33, "RPBE": -0.79, "range": "0.61 eV, 50% of their mean size (0.07 eV without RPBE)", "signs": "agree"}, "clean": {"rev-vdW-DF2": -1.69, "r²SCAN+rVV10": -1.7, "optB88-vdW": -1.56, "RPBE": -1.11}}, "rise_from_the_clean_face_eV": {"r²SCAN+rVV10": 0.3, "optB88-vdW": 0.23, "signs": "agree"}, "in_rev-vdW-DF2": {"bonded": "Si to 3 Si", "bonded_on_the_clean_face": "Si to 2 Si and 2 Ta", "bonds_to_the_slab_Å": {"Si1–Si(l)": [2.35, 2.37, 2.39]}, "own_bonds_Å": {"Si1–I2": 2.48}, "bader_charge_e": -0.07, "bader_charges_e": {"Si1": 0.4, "I2": -0.47}, "work_function_eV": {"the_layer_alone": 4.64, "with_it": 4.71}, "wavenumbers_cm-1": "24 27 93 287 319 387", "structure_Å": "Si1 0.00 0.00 2.40; I2 -1.01 -0.27 4.65; Si(l) -0.77 -1.57 0.82; Si(l) 2.28 -0.49 1.96; Si(l) -0.31 2.16 1.43"}, "doubts": ["Some of these results are doubtful; see the notes after them."], "notes_on_the_results": {"doubts": ["SiI* moves distant atoms of the slab or the layer by up to 0.49 Å, so its energy may include a change of the face itself.", "The layer itself may not last. In rev-vdW-DF2 a structure of it in which a copy rose out of contact with the slab lay 0.34 eV lower, and was set aside."]}, "run_times": ["a search for a fragment's layers with the learned potential PET-MAD (120 atoms): 3,167 s on 16 vCPUs (AMD EPYC).", "anneals by molecular dynamics, and relaxations with a learned potential, and not DFT (111 atoms): 125 s on one shared H100.", "relaxations with a learned potential, and not DFT, 2 runs (111 to 113 atoms): 2 to 15 s each on one shared H100.", "rev-vdW-DF2 relaxation of a slab in our DFT code, 10 runs (111 to 113 atoms): 98 to 344 s each on 16 vCPUs (AMD EPYC, Intel Xeon).", "rev-vdW-DF2 single point on a slab in our DFT code, with a search for lower electronic states, 6 runs (111 to 113 atoms): 58 to 619 s each on 16 vCPUs (AMD EPYC, Intel Xeon).", "a search for a fragment's poses with the learned potential PET-MAD (113 atoms): 491 s on 16 vCPUs (Intel Xeon).", "r²SCAN+rVV10 single point on a slab in our DFT code, with a search for lower electronic states, 3 runs (111 to 113 atoms): 198 to 895 s each on 16 vCPUs (AMD EPYC, Intel Xeon).", "optB88-vdW single point on a slab in our DFT code, with a search for lower electronic states, 3 runs (111 to 113 atoms): 78 to 265 s each on 16 vCPUs (AMD EPYC, Intel Xeon).", "RPBE single point on a slab in our DFT code, with a search for lower electronic states, 3 runs (111 to 113 atoms): 57 to 93 s each on 16 vCPUs (AMD EPYC, Intel Xeon).", "rev-vdW-DF2 force constants of an adsorbate by finite differences in our DFT code (113 atoms): 194 s on 16 vCPUs (AMD EPYC)."]}